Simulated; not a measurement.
{"subject": "InGaZnO₄ with Zr on 4% of the In sites (4.9×10²⁰ cm⁻³)", "series": ["Dopants on 4% of the In sites of InGaZnO₄ (4.9×10²⁰ cm⁻³)", "Zr on In in InGaZnO₄"], "host": {"name": "InGaZnO₄", "space_group": "R3m", "conventional_vectors_ang": {"a": [-1.655, 2.867, 0.0], "b": [3.311, 0.0, 0.0], "c": [0.0, 0.0, -25.765]}, "about": "Its lattice was relaxed beforehand in our DFT code, with r²SCAN. It's a crystal with its Ga and Zn in separate layers. Real IGZO has those mixed, and in transistors is mostly amorphous.", "conduction_edge_at": "Γ", "valence_edge_at": "0.33 of the way from Γ to Z"}, "cell": {"about": "One neutral dopant in a periodic cell with the undoped lattice, so the dopants form an ordered array, all of them substitutional, with no pairs, clusters or compensating defects. It doesn't show whether so much can be dissolved, or how much of it would be active in a real sample. In particular, one neutral dopant can't form a negative DX centre by taking another's electron.", "formula": "Zn25In24Ga25O100Zr", "nearest_dopants_apart_ang": 12.8, "vectors_ang": [[0.0, -9.557, -8.588], [8.277, -4.779, 8.588], [-8.277, -4.779, 8.588]]}, "structure": {"method": "r²SCAN in VASP 6.6.1 (our patched build), on a k-mesh of 3×3×3, through Γ, with our own optimiser. PBEsol first relaxed 6 starts with no symmetry in a cell of 63 atoms: the dopant on its site, with its neighbours moved out or in, with a bond broken in either of two ways, and shaken. r²SCAN then relaxed the lowest few there, each with the symmetry that it nearly had, and the best once more with no symmetry and a bond stretched. The lowest, and up to three others that might be lower at this concentration, were then relaxed in this cell. A form with less symmetry is taken only if it's lower by about 0.03 eV. In r²SCAN, a dopant whose valence differs from the replaced atom's began with a moment, and unless one is given lost it, or was lower without it. A hybrid's own relaxation, which wasn't run, might trap a carrier that this leaves free.", "site": "In site, beside 6 O", "point_group": "3m", "keeps_the_site's_symmetry": true, "dopant's_move_ang": 0.22, "bonds_ang": ["O 2.107", "O 2.107", "O 2.107", "O 2.174", "O 2.174", "O 2.174"], "the_replaced_atom's_bonds_ang": ["O 2.185", "O 2.185", "O 2.185", "O 2.191", "O 2.191", "O 2.191"], "atoms_near_the_dopant_ang": ["Zr 0.000 0.000 0.000", "O 1.674 -0.967 -0.838", "O -1.674 -0.967 -0.838", "O 0.000 1.933 -0.838", "O 0.000 -1.797 1.224", "O -1.556 0.899 1.224", "O 1.556 0.899 1.224", "O 0.000 0.000 -2.575", "In 3.341 0.000 0.249", "In -3.341 0.000 0.249", "In -1.670 -2.893 0.249", "In 1.670 -2.893 0.249", "In 1.670 2.893 0.249", "In -1.670 2.893 0.249", "Ga 1.672 -0.965 -2.821", "Ga -1.672 -0.965 -2.821", "Ga 0.000 1.931 -2.821", "Zn 0.000 -1.894 3.222", "Zn -1.641 0.947 3.222", "Zn 1.640 0.947 3.222", "O 0.000 0.000 3.811", "O 0.000 -3.804 -0.828", "O 3.294 1.902 -0.828", "O -3.295 1.902 -0.828", "O 3.308 -1.910 1.283", "O -3.308 -1.910 1.283", "O 0.000 3.819 1.283"]}, "lattice_strain": {"method": "r²SCAN in VASP 6.6.1 (our patched build): the doped cell's stress, less the undoped cell's and corrected for the plane waves' cutoff and the forces left on its atoms, over the host's stiffness. This is the strain that would free the cell, to first order, averaged over the dopant's orientations. It includes the free carriers' own effect. The bands below are at the undoped lattice, and the gap's further change is the undoped host's under this strain, in r²SCAN.", "known_error": "Against measured lattices, for 17 dopants in Si, Ge, diamond, GaAs, GaSb and two oxides, the median error in the strain over the dopants' density was 0.25 Å³, or 9%, with every sign right, which passed our check. In those oxides, Nb's in SrTiO₃ was 1% too large, and Sn's in In₂O₃ 37% too small. It has no layered host.", "mean_linear_strain_percent": 0.073, "by_axis_percent": {"across c": 0.11, "along c": -0.001}, "linear_strain_over_the_dopants'_density_ang3": 1.48, "gap's_further_change_eV": -0.007}, "bands": {"method": "Each method is a self-consistent run in VASP 6.6.1 (our patched build) on the structure above, with a Gaussian smearing of 0.08 eV and no spin–orbit coupling. Our own script unfolds its orbitals by projecting them on the host's Bloch states. A doped cell's band edge is where most of the weight of the host's edge state has gone, so the dopant's own states may lie in the gap beyond it. Where the dopant splits degenerate states, an edge or valley is the mean of those that fold onto one k-point of the cell. Changes are from the same cell with no dopant, and an edge's own shift is against the mean potential at the cores of the host's atoms beyond the dopant's neighbours. A share on an atom is that of the weight within all the atoms' spheres. Carriers count as free where over half of their orbital (or 35%, if that gives a whole number of them) lies on the host's few states nearest the edge, or nearly all on its nearest dozen, and the edge itself holds some. Two filled orbitals that share one such state evenly count as one. The plane waves reach 430 eV, with the PAW files Ga_d_GW, In_d_GW, O_GW, Zn_GW and Zr_sv. The undoped host's Fermi surface for that many carriers comes from fine k-meshes of its primitive cell, in the same method, at 0 K, and gives the rigid bands' values. The unfolded band's shift and slope at one pair of k-points then give the values with the dopant, and those with the same carriers in a uniform background in its place. Those points lie away from the array's Bragg planes, on HSE06's surface for the nearest of 0.5, 1, 2 or 3 carriers in the cell. An ordered array also slows an orbital just by mixing in the host's states that it folds nearby, as a random alloy wouldn't. So the slope is divided by that which the same mixture of up to 14 of the nearest would have in the rigid bands. The Fermi level and the edges keep the array's repulsion between those states, except among nearly level ones, whose mean is taken. The optical mass is ne²/ε₀ωp², with ωp unscreened, so a measured plasma edge lies lower by about √ε∞. It has no enhancement by phonons. None of these functionals has the carriers' dynamical screening, which narrows a real doped crystal's gap, and only the hybrid has part of their exchange. The absorption edge is the lowest vertical transition that the carriers don't block, whether or not it's allowed, with no excitons or band tails. The band that holds no carriers is taken to shift as its edge does. The array folds host states near the conduction edge onto each other, and the dopant's self-consistent potential mixes them. The scattering potential is the root-mean-square matrix element between those that first become nearly level, about 0.80 eV from the edge and 0.50 Å⁻¹ apart, times the cell's volume. Where a second band is nearly level at the same wavevector, the mean includes the element with it too, which may be zero by symmetry. In the Born approximation the rate of scattering between them goes as its square. It isn't a mobility, and says nothing of scattering between other states. It's left out where the dopant mixes them strongly with further levels. Levels are from the doped cell's valence edge, and their ranges are over the k-points that were run. The dopant's own are the states with over a quarter of their weight on it, within the energies that were looked at.", "known_error": "The masses missed our check against measured plasma energies: for 10 pairs of host and dopant, HSE06's median error was 32%, and the meta-GGAs' 19 to 34%. In HSE06, Mo in In₂O₃ got no mass, and counts as a miss. P in Ge was within 1%, Sn in In₂O₃ about 10% too light, C in GaAs 45% too heavy, and Nb in SrTiO₃ 65% too light. Two labs' masses for Al in ZnO themselves differ by a factor of 1.8. The rise of the absorption edge, or of the Fermi level over the valence edge, missed our check: for 10 donors in oxides and GaN, HSE06's was always above the measured one, by a median of 0.24 eV, or 82%, and the meta-GGAs' by 0.23 to 0.29 eV. It had the right order in 39 of the 41 pairs of one lab's samples that differ by over 0.05 eV. The gap's narrowing by carriers missed our check: for Si in β-Ga₂O₃ and Zn in GaAs, HSE06 gave only about 12% of that inferred from measurements, and the meta-GGAs about 5%. In our tests on F in ZnO and Al in Si, a cutoff of 620 eV with finer grids moved the meta-GGAs' change of gap, Fermi level and mass by at most 1%. For Al in 54 atoms of Si, a finer k-mesh moved HSE06's by 3%, 1% and under 1%. The array's shape matters. For 147 dopants in two shapes of cell, scaled to one concentration, r²SCAN's change of gap differed by a median of 0.012 eV (28% of it), and for one in ten by over 0.04 eV, or more than its own size. Between two shapes of cell, for 120 donors and acceptors in r²SCAN, the dopant's effect on the Fermi level differed by a median of 0.006 eV (2% of its depth), and for one in ten by over 0.04 eV (9%). Its effect on the mass differed by under 4% of the mass for nine in ten.", "r²SCAN, a meta-GGA": {"k_mesh": "3×3×3, through Γ", "spin": "It was run without spin.", "outcome": "Each dopant gives 1 free electron to the host's conduction band, or 4.9×10²⁰ cm⁻³.", "undoped_gap_eV": 1.749, "gap_change_eV": 0.027, "conduction_edge": {"shift_eV": 0.024, "weight_kept_percent": 99, "on_the_dopant_percent": 0.3}, "valence_edge": {"shift_eV": -0.003, "weight_kept_percent": 99, "on_the_dopant_percent": 0.0}, "free_electrons": {"with_the_dopant": {"fermi_level_above_the_conduction_edge_eV": 0.775, "fermi_level_above_the_valence_edge_eV": 2.551, "absorption_edge's_rise_eV": 0.804, "optical_mass_in_electron_masses": 0.357, "unscreened_plasma_energy_eV": 1.38}, "undoped_in_a_uniform_background": {"gap_change_eV": -0.001, "fermi_level_above_the_conduction_edge_eV": 0.789, "absorption_edge's_rise_eV": 0.791, "optical_mass_in_electron_masses": 0.353, "unscreened_plasma_energy_eV": 1.38}, "undoped_with_rigid_bands": {"fermi_level_above_the_conduction_edge_eV": 0.788, "absorption_edge's_rise_eV": 0.79, "optical_mass_in_electron_masses": 0.354, "optical_mass_by_axis": {"across c": 0.354, "along c": 0.354}, "unscreened_plasma_energy_eV": 1.38, "states_at_the_fermi_level_per_eV_cm3": 1.1e+21}}, "band_at_the_fermi_surface": {"slope_over_the_undoped_band's": 0.99, "with_only_the_seven_nearest_put_down_to_the_array": 0.99, "with_the_array's_own_slowing": 0.99, "weight_kept_percent": 99, "on_the_dopant_percent": 0.2, "on_the_replaced_atom_when_undoped_percent": 1.2}, "scattering_potential_for_electrons_eV_ang3": 28.0, "dopant's_own_levels": [{"shell": "d", "lies": "in the conduction band", "mean_eV": 4.5, "range_eV": [4.16, 5.17], "filled_percent": 0, "on_the_dopant_percent": 49}], "energies_looked_at_eV": [-1.2, 5.3]}, "TASK, a meta-GGA made for band gaps": {"k_mesh": "3×3×3, through Γ", "spin": "It was run without spin.", "outcome": "Each dopant gives 1 free electron to the host's conduction band, or 4.9×10²⁰ cm⁻³.", "undoped_gap_eV": 2.669, "gap_change_eV": 0.013, "conduction_edge": {"shift_eV": 0.003, "weight_kept_percent": 99, "on_the_dopant_percent": 0.2}, "valence_edge": {"shift_eV": -0.01, "weight_kept_percent": 99, "on_the_dopant_percent": 0.0}, "free_electrons": {"with_the_dopant": {"fermi_level_above_the_conduction_edge_eV": 0.706, "fermi_level_above_the_valence_edge_eV": 3.388, "absorption_edge's_rise_eV": 0.721, "optical_mass_in_electron_masses": 0.37, "unscreened_plasma_energy_eV": 1.35}, "undoped_in_a_uniform_background": {"gap_change_eV": -0.011, "fermi_level_above_the_conduction_edge_eV": 0.718, "absorption_edge's_rise_eV": 0.709, "optical_mass_in_electron_masses": 0.367, "unscreened_plasma_energy_eV": 1.36}, "undoped_with_rigid_bands": {"fermi_level_above_the_conduction_edge_eV": 0.714, "absorption_edge's_rise_eV": 0.716, "optical_mass_in_electron_masses": 0.369, "optical_mass_by_axis": {"across c": 0.366, "along c": 0.375}, "unscreened_plasma_energy_eV": 1.35, "states_at_the_fermi_level_per_eV_cm3": 1.2e+21}}, "band_at_the_fermi_surface": {"slope_over_the_undoped_band's": 1.0, "with_only_the_seven_nearest_put_down_to_the_array": 1.0, "with_the_array's_own_slowing": 0.99, "weight_kept_percent": 99, "on_the_dopant_percent": 0.2, "on_the_replaced_atom_when_undoped_percent": 1.1}, "scattering_potential_for_electrons_eV_ang3": 30.0, "dopant's_own_levels": [{"shell": "d", "lies": "in the conduction band", "mean_eV": 4.84, "range_eV": [4.64, 5.05], "filled_percent": 0, "on_the_dopant_percent": 55}, {"shell": "d", "lies": "in the conduction band", "mean_eV": 5.43, "range_eV": [5.35, 5.52], "filled_percent": 0, "on_the_dopant_percent": 63}], "energies_looked_at_eV": [-1.2, 6.2]}, "LAK, a meta-GGA made for gaps and bonding": {"k_mesh": "3×3×3, through Γ", "spin": "It was run without spin.", "outcome": "Each dopant gives 1 free electron to the host's conduction band, or 4.9×10²⁰ cm⁻³.", "undoped_gap_eV": 1.98, "gap_change_eV": 0.031, "conduction_edge": {"shift_eV": 0.027, "weight_kept_percent": 99, "on_the_dopant_percent": 0.3}, "valence_edge": {"shift_eV": -0.004, "weight_kept_percent": 99, "on_the_dopant_percent": 0.0}, "free_electrons": {"with_the_dopant": {"fermi_level_above_the_conduction_edge_eV": 0.75, "fermi_level_above_the_valence_edge_eV": 2.761, "absorption_edge's_rise_eV": 0.783, "optical_mass_in_electron_masses": 0.361, "unscreened_plasma_energy_eV": 1.37}, "undoped_in_a_uniform_background": {"gap_change_eV": 0.006, "fermi_level_above_the_conduction_edge_eV": 0.763, "absorption_edge's_rise_eV": 0.771, "optical_mass_in_electron_masses": 0.358, "unscreened_plasma_energy_eV": 1.37}, "undoped_with_rigid_bands": {"fermi_level_above_the_conduction_edge_eV": 0.762, "absorption_edge's_rise_eV": 0.764, "optical_mass_in_electron_masses": 0.359, "optical_mass_by_axis": {"across c": 0.357, "along c": 0.361}, "unscreened_plasma_energy_eV": 1.37, "states_at_the_fermi_level_per_eV_cm3": 1.2e+21}}, "band_at_the_fermi_surface": {"slope_over_the_undoped_band's": 0.99, "with_only_the_seven_nearest_put_down_to_the_array": 0.99, "with_the_array's_own_slowing": 0.99, "weight_kept_percent": 99, "on_the_dopant_percent": 0.2, "on_the_replaced_atom_when_undoped_percent": 1.1}, "scattering_potential_for_electrons_eV_ang3": 27.0, "dopant's_own_levels": [{"shell": "d", "lies": "in the conduction band", "mean_eV": 4.55, "range_eV": [4.25, 5.02], "filled_percent": 0, "on_the_dopant_percent": 55}], "energies_looked_at_eV": [-1.2, 5.5]}, "no_result": {"HSE06": "It wasn't run in this cell."}, "agreement": "The methods agree on the number of free carriers. At the undoped lattice the gap widens in r²SCAN, TASK and LAK. Against the rigid bands', the optical mass changes by no more than 8% in r²SCAN, TASK and LAK."}, "run_times": ["PBEsol relaxation of a doped cell in VASP, 6 runs (63 atoms): 428 to 1,454 s each on 8 vCPUs (AMD EPYC, Intel Xeon).", "r²SCAN relaxation of a doped cell in VASP, 15 runs (63 to 175 atoms): 669 to 13,674 s each on 32 vCPUs (AMD EPYC, Intel Xeon).", "r²SCAN bands of the doped cell in VASP (175 atoms): 5,292 s on 32 vCPUs (AMD EPYC).", "r²SCAN bands of the undoped cell in VASP (175 atoms): 2,347 s on 32 vCPUs (AMD EPYC).", "r²SCAN bands of the undoped cell with carriers in a uniform background in VASP (175 atoms): 4,016 s on 32 vCPUs (Intel Xeon).", "TASK bands of the doped cell in VASP (175 atoms): 6,476 s on 32 vCPUs (AMD EPYC).", "TASK bands of the undoped cell in VASP (175 atoms): 14,621 s on 32 vCPUs (AMD EPYC).", "TASK bands of the undoped cell with carriers in a uniform background in VASP (175 atoms): 7,512 s on 32 vCPUs (AMD EPYC).", "LAK bands of the doped cell in VASP (175 atoms): 5,069 s on 32 vCPUs (AMD EPYC).", "LAK bands of the undoped cell in VASP (175 atoms): 4,769 s on 32 vCPUs (AMD EPYC).", "LAK bands of the undoped cell with carriers in a uniform background in VASP (175 atoms): 3,983 s on 32 vCPUs (AMD EPYC).", "r²SCAN stress of the doped cell in VASP (175 atoms): 6,313 s on 32 vCPUs (AMD EPYC).", "r²SCAN stress of the undoped cell in VASP (175 atoms): 6,287 s on 32 vCPUs (AMD EPYC)."]}